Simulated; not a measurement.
{"formula": "Mn3Sb4(N2H4)2(OH)2S8", "space_group": "P-1", "property": "magnetic ground state among collinear orders", "method": {"name": "r²SCAN+rVV10", "program": "dft", "known_error": "On insulators without a U in our tests, it told rightly whether a magnet has a net moment or is an antiferromagnet in 124 of 135, missed measured ordered moments by 0.4 μB on average, and gave an order to 9 of 22 that really have none. Its competing phases and elements may have used one too. Put on one zero, their energies agreed within 0.13 meV per atom in nine of ten, but about one magnetic run in fifty ended in another state."}, "notes": ["The moments are spins alone, and a site's is that within a sphere whose radius is about 0.4 of its atom's shortest bond.", "A label such as Mn1 counts that element's sites, in the structure's order.", "The values with spin–orbit coupling rest on a further run, with no atom moved and the spins started along c. All the others leave it out.", "Without a U, the gap in r²SCAN+rVV10 of a compound with moments on an open d shell can be several times too narrow."], "caution": "Some of these results are doubtful; see the notes after them.", "structure": {"cell": {"a": 6.058, "b": 6.287, "c": 12.287, "alpha": 80.98, "beta": 90.21, "gamma": 82.8}, "sites": [["Mn", "1a", 0, 0, 0], ["Mn", "2i", 0.0584, 0.4711, 0.1297], ["Sb", "2i", 0.1604, 0.2267, 0.4603], ["Sb", "2i", 0.3616, 0.7349, 0.3012], ["O", "2i", 0.1343, 0.2992, 0.9957], ["N", "2i", 0.1995, 0.9309, 0.8525], ["N", "2i", 0.2423, 0.7044, 0.8408], ["H", "2i", 0.1139, 0.0085, 0.7827], ["H", "2i", 0.3142, 0.6947, 0.7661], ["H", "2i", 0.2916, 0.2787, 0.9777], ["H", "2i", 0.3476, 0.9939, 0.8523], ["H", "2i", 0.3606, 0.6325, 0.899], ["S", "2i", 0.0094, 0.3798, 0.6865], ["S", "2i", 0.2325, 0.8236, 0.5526], ["S", "2i", 0.2702, 0.1354, 0.2717], ["S", "2i", 0.3565, 0.7327, 0.1016]], "relaxed_in": "r²SCAN+rVV10", "starting_structure": "a calculated one from the Materials Cloud three-dimensional crystals database, as copied in the data set Massive Atomic Diversity"}, "values": {"magnetic_order": "antiferromagnetic", "kind_of_order_is_decided_in_this_method": true, "net_moment_μB_per_formula_unit": 0.0, "site_moments_μB": {"Mn1": [4.13, -4.13], "Mn2": [4.08, -4.08]}, "with_spin_orbit": {"sizes_of_spin_moments_μB": {"Mn": 4.1}}, "without_it_on_the_same_k_points": {"sizes_of_spin_moments_μB": {"Mn": 4.1}}, "list_of_orders": [{"order": "the ground state's order (spins opposed in none of the Mn2–Mn2 pairs at 3.23 Å, all of the Mn1–Mn2 pairs at 3.45 Å, all of the Mn1–Mn1 pairs at 6.06 Å and all of the Mn2–Mn2 pairs at 9.18 Å)", "energy_meV_per_magnetic_atom": -19.7}, {"order": "spins opposed in none of the Mn2–Mn2 pairs at 3.23 Å, all of the Mn1–Mn2 pairs at 3.45 Å, none of the Mn1–Mn1 pairs at 6.06 Å and all of the Mn2–Mn2 pairs at 9.18 Å", "energy_meV_per_magnetic_atom": -19.2}, {"order": "spins opposed in none of the Mn2–Mn2 pairs at 3.23 Å, all of the Mn1–Mn2 pairs at 3.45 Å, all of the Mn1–Mn1 pairs at 6.06 Å and none of the Mn2–Mn2 pairs at 9.18 Å", "energy_meV_per_magnetic_atom": -18.1}, {"order": "spins opposed in all of the Mn2–Mn2 pairs at 3.23 Å, none of the Mn1–Mn2 pairs at 3.45 Å, none of the Mn1–Mn1 pairs at 6.06 Å and all of the Mn2–Mn2 pairs at 9.18 Å", "energy_meV_per_magnetic_atom": -15.7}, {"order": "parallel spins", "energy_meV_per_magnetic_atom": 0}]}, "ground_state": {"method": "r²SCAN+rVV10", "program": "dft", "energy_above_hull_meV_per_atom": 72}, "notes_on_the_results": {"notes": ["By their coarse meshes of k-points, the list's energies can be several meV off.", "Spins are parallel out to 3.22 Å, and opposed in all of the Mn1–Mn2 pairs at 3.43 Å and in all at 3.63 Å. The spins form alternating (101) layers, 1.0 to 3.3 Å apart.", "This is the lowest state found from 17 collinear starts. The list's distances and energies, per Mn, are from rougher runs with fewer k-points, on the structure relaxed from parallel spins. With the two compared states relaxed and with the full k-points, this state lies 21 meV per Mn below parallel spins. The list leaves out further states, from −17.5 up."]}}